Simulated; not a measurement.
{"formula": "PbFeO(BO3)", "space_group": "Pnma", "property": "the elastic constants, and the bulk, shear and Young's moduli", "method": {"name": "small strains, starting from the crystal as relaxed in rVV10", "program": "VASP 6.6.1", "run_in": "rVV10", "as_run": ["VASP strained the relaxed crystal, in rVV10."], "by_quantity": ["bulk modulus: rVV10, Hill's mean"], "in_general": "The cell is strained slightly along each independent direction, its atoms are relaxed, and the elastic constants are read from the stresses, in the ground state's own method and magnetic order. The moduli are Hill's means for a dense polycrystal at 0 K. They say how a perfect crystal gives at first, and nothing of when it yields or breaks. Our DFT code, VASP or ABINIT gives the forces and stresses, and our own scripts fit the constants to them. Outside our DFT code they also relax the atoms, and they correct VASP's stress for its cutoff."}, "notes": ["VASP strained the relaxed crystal, in rVV10."], "structure": {"cell": {"a": 6.574, "b": 5.983, "c": 8.878}, "sites": [["Pb", "4c", 0.0111, 0.25, 0.351], ["Fe", "4a", 0, 0, 0], ["B", "4c", 0.2817, 0.25, 0.761], ["O", "4c", 0.2105, 0.25, 0.9084], ["O", "4c", 0.386, 0.25, 0.4006], ["O", "8d", 0.1806, 0.547, 0.1885]], "relaxed_in": "rVV10", "starting_structure": "a measured one from the Crystallography Open Database"}, "values": {"bulk_modulus_in_GPa": 80, "shear_modulus_in_GPa": 39, "Young's_modulus_in_GPa": 100}, "notes_on_the_results": {"notes": ["Elastic constants in GPa (atoms relaxed under strains of about 1%, x along a and y in the plane of a and b): C₁₁ = 88.3, C₁₂ = 43.0, C₁₃ = 66.8, C₂₂ = 166, C₂₃ = 72.2, C₃₃ = 145, C₄₄ = 61.8, C₅₅ = 43.2, C₆₆ = 29.6.", "A polycrystal, by Hill's mean: bulk modulus 80.1 GPa, shear modulus 38.7 GPa, Young's modulus 100 GPa, Poisson's ratio 0.29."]}, "run_times": {"this_calculation": ["The learned potential PET-OMat, finite-difference Hessian to precondition DFT's relaxation, 7 runs (28 atoms): 13 to 15 s each on 4 vCPUs (AMD EPYC), summing to 98 s.", "VASP, rVV10 relaxation in a fixed cell for the elastic constants, 7 runs (28 atoms, 630 k-points, spin-polarised): from 92 min (2 steps) to 6.9 h (7 steps) on 32 vCPUs (AMD EPYC), summing to 35 h.", "VASP, rVV10 single point for the elastic constants (28 atoms, 630 k-points, spin-polarised): 56 min on 32 vCPUs (AMD EPYC).", "Together these used 1144 vCPU-hours."]}}